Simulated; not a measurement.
{"formula": "Hf6Co23", "space_group": "Fm-3m", "property": "Raman spectrum", "method": {"name": "harmonic modes at Γ, from force constants by displacements in r²SCAN", "program": "The DFT code, with our own scripts for the modes and their symmetries", "known_error": "In our tests on 8 metals, half of 23 measured Raman lines were met within 2.1%, but three were 13 to 15% off."}, "notes": ["The lines' areas aren't calculated.", "Scattering by magnons is left out.", "The k-points can move a metal's low modes far: in our tests a denser mesh raised one by half in one metal, and made a large imaginary one real in another.", "The values leave out spin–orbit coupling.", "The remaining notes are on the crystal's structure and ground state.", "r²SCAN can give a metal moments that are too large, or that the real one lacks, and can choose the wrong order."], "caution": "Some of these results are doubtful; see the notes after them.", "structure": {"cell": {"a": 11.414}, "sites": [["Hf", "24e", 0.2902, 0, 0], ["Co", "4a", 0, 0, 0], ["Co", "24d", 0, 0.25, 0.25], ["Co", "32f", 0.1218, 0.1218, 0.1218], ["Co", "32f", 0.3265, 0.3265, 0.3265]], "relaxed_in": "r²SCAN", "starting_structure": "a calculated one from the Materials Project"}, "values": {"lines_allowed_by_symmetry": 11, "strongest_line_cm-1": null, "strongest_line_percent_of_area": null, "strongest_line_efficiency_1e-9_per_cm_per_sr": null, "total_efficiency_1e-9_per_cm_per_sr": null, "lines": [{"frequency_cm-1": 78, "symmetry": "Eg", "kinetic_energy_and_motion": "Hf 90%"}, {"frequency_cm-1": 103, "symmetry": "T2g", "kinetic_energy_and_motion": "Hf 90%"}, {"frequency_cm-1": 114, "symmetry": "A1g", "kinetic_energy_and_motion": "Hf 100%"}, {"frequency_cm-1": 172, "symmetry": "T2g", "kinetic_energy_and_motion": "Co 98%"}, {"frequency_cm-1": 195, "symmetry": "T2g", "kinetic_energy_and_motion": "Co 92%"}, {"frequency_cm-1": 197, "symmetry": "Eg", "kinetic_energy_and_motion": "Co 90%"}, {"frequency_cm-1": 216, "symmetry": "T2g", "kinetic_energy_and_motion": "Co 100%"}, {"frequency_cm-1": 254, "symmetry": "A1g", "kinetic_energy_and_motion": "Co 100%"}, {"frequency_cm-1": 280, "symmetry": "Eg", "kinetic_energy_and_motion": "Co 100%"}, {"frequency_cm-1": 299, "symmetry": "A1g", "kinetic_energy_and_motion": "Co 100%"}, {"frequency_cm-1": 302, "symmetry": "T2g", "kinetic_energy_and_motion": "Co 100%"}], "optical_modes_by_where_symmetry_allows_them": {"Raman": "3A1g + 3Eg + 5T2g", "infrared": "9T1u", "neither Raman nor infrared": "3A2u + 3Eu + 3T1g + 5T2u"}}, "ground_state": {"method": "r²SCAN", "program": "dft", "energy_above_hull_meV_per_atom": 0, "magnetic_order": "ferromagnetic"}, "notes_on_the_results": {"notes": ["In r²SCAN the crystal has no gap, so any laser would be in resonance.", "A separate calculation of its harmonic spectrum, by frozen waves, found no imaginary mode at its own wavevectors."]}, "run_times": {"this_property": ["r²SCAN finite-difference Γ-point phonons with their ground state (29 atoms, 6×6×6 k-mesh, spin-polarised): 60 min on 16 vCPUs (Intel Xeon)."]}}